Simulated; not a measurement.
{"formula": "RbNaNiP2", "space_group": "Cmcm", "property": "refractive index and optical absorption", "method": {"name": "r²SCAN by independent particles, moved to HSE06's gap, without excitons, local fields, phonons or spin–orbit coupling", "program": "dft"}, "notes": ["The onsets share the error of HSE06's gap. In our tests on eight compounds of Cr, Fe, Co or Ni without moments, HSE06's gap was always wider than the measured one, by 0.5 to 2.3 eV, about as much as it lay above plain r²SCAN's.", "Coordinates of k are in the reciprocal axes of the conventional cell."], "caution": "Some of these results are doubtful; see the notes after them.", "structure": {"cell": {"a": 6.559, "b": 12.188, "c": 5.545}, "sites": [["Rb", "4c", 0, 0.396, 0.25], ["Na", "4c", 0, 0.7908, 0.25], ["Ni", "4a", 0, 0, 0], ["P", "8g", 0.1658, 0.1124, 0.25]], "relaxed_in": "r²SCAN", "starting_structure": "a calculated one, made by putting other elements into a structure from the Materials Project or the Crystallography Open Database and relaxing it with the learned potential PET-OMat"}, "values": {"refractive_index_at_long_wavelengths": 2.75, "electronic_permittivity": 7.59, "refractive_index_at_589_nm": 3.57, "refractive_index_at_589_nm_by_polarisation": {"along a": 2.93, "along b": 3.33, "along c": 4.45}, "birefringence_at_long_wavelengths": 0.515, "birefringence_at_589_nm": 1.52, "abbe_number": null, "onset_of_direct_absorption_at_1_per_μm_eV": 1.95, "onset_above_band_gap_eV": 0.18, "onset_of_direct_absorption_at_10_per_μm_eV": 2.29, "direct_absorption_at_589_nm_per_μm": 5.9, "efficiency_of_an_ideal_solar_cell_0.5_μm_thick_by_direct_absorption_percent": 21.4}, "ground_state": {"method": "r²SCAN", "program": "dft", "energy_above_hull_meV_per_atom": 0, "magnetic_order": "none"}, "notes_on_the_results": {"notes": ["The shift to HSE06's gap, of 1.01 eV, is probably set by d or f levels. It would then be false for the other transitions, and this spectrum far from the real one.", "Every transition is moved up by 1.01 eV, which makes the least direct gap 1.90 eV, as in HSE06. The band gap in HSE06 is 1.76 eV, and without phonons nothing is absorbed between the two.", "The transition across r²SCAN's least direct gap, at the zone-boundary point k = (0.5, 0.5, 0), is forbidden or nearly so: its Kane energy 2|p|²/m is under 0.01 eV. The first transition at that point whose mean Kane energy is 1 eV or more lies 0.78 eV higher.", "Some polarisation reaches 1 per μm at 1.93 eV, and at 2.26 eV all of them do, a spread of 0.33 eV. By axis, it is first reached at 2.26 eV along a, 2.26 eV along b and 1.93 eV along c.", "Up to 9 eV, the mean ε₂, smoothed by 0.1 eV, has peaks of 13 at 2.6 eV, 6.6 at 4.0 eV, 4.7 at 5.5 eV and 6.7 at 7.5 eV.", "Light of 589 nm lies above the direct gap, so the index there is the real part of a complex one, which we haven't tested and which can change fast with the wavelength. The mean index rises by 0.4633 from 656 to 486 nm, for an Abbe number of 5.5, which doesn't count, since the crystal absorbs at or near those wavelengths.", "The mean indices, the absorption, its onsets and the efficiency are from n and k averaged over the three principal polarisations, whose permittivities are the eigenvalues of the complex tensor. The electronic permittivity is the mean of those eigenvalues in the static limit, and so needn't be the mean index squared. At 589 nm the three polarisations have indices of 2.93, 3.33 and 4.45, and coefficients 4πk/λ of 0.33, 0.09 and 17 per μm. Where the polarisations differ much, a real film or powder can be far from their mean, depending on its grains' size and orientation.", "Sunlight (AM1.5G) offers 20.6 mA/cm² above the band gap of 1.76 eV, of which a film 500 nm thick on a mirror, with no reflection at its front, absorbs 15.9 by direct transitions. With only the radiative loss of a perfect absorber with that gap, a film's efficiency would be 21.4%. That is as uncertain as the absorption near the edge.", "The shift exceeds the gap that it corrects, so the strength of the absorption near the edge is uncertain.", "The remaining notes are on the crystal's structure and ground state.", "At its size, the gap in r²SCAN is typically 20 to 40% too narrow, by our tests, and can be under half the real one."], "on_the_method": {"known_error": "In our test on pyrite, in which so large a shift was set by d levels, this method put the edge of absorption over 1 eV too high."}}, "run_times": {"this_property": ["HSE06 single point with band energies (10 atoms, 80 k-points, bands at 5 k-points): 35 s on 16 vCPUs (Intel Xeon).", "r²SCAN single point with independent-particle optics (10 atoms, 160 k-points, 80-point k-mesh for the optics, 98 bands, k·p interpolation between the k-points): 1.8 min on 4 vCPUs (Intel Xeon).", "r²SCAN single point with independent-particle optics (10 atoms, 160 k-points, 1 k-point for the optics, 25 empty bands): 35 s on 4 vCPUs (Intel Xeon).", "Together these used 19 vCPU-minutes."]}}